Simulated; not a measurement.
{"formula": "Rb2MgF4", "space_group": "I4/mmm", "property": "relaxed structure and formation energy", "method": {"name": "r²SCAN", "program": "dft", "known_error": "On oxides and halides in our tests, it missed measured formation enthalpies by 0.07 eV per atom and volumes by 1% on average. Its competing phases and elements may have used one too. Put on one zero, their energies agreed within 0.13 meV per atom in nine of ten, but about one magnetic run in fifty ended in another state."}, "notes": ["A learned potential took the relaxation's first steps, and DFT finished it. No distortion of lower symmetry was looked for, except any that an order of spins or orbitals brings, so the crystal may be unstable against one.", "The hull is built from a list of measured and predicted phases of these elements, in the same method. Most of those were relaxed by a learned potential and then loosely by DFT, which in a few left the potential's cell as it was.", "A label such as F1 counts that element's sites, in the structure's order.", "The formation energy is relative to bcc Rb, hcp Mg and F₂ molecules.", "The gap of a halide in r²SCAN is typically 25 to 35% too narrow, by our tests."], "values": {"formation_energy_eV_per_atom": -3.368, "energy_above_hull_meV_per_atom": 0, "cohesive_energy_eV_per_atom": 4.33, "band_gap_eV": 7.31, "gap_is_direct": false, "least_direct_gap_eV": 7.46, "density_g_per_cm3": 3.98, "volume_Å3_per_atom": 16.17, "magnetic_order": "none", "dimensions_of_bonding": 3, "is_polar": false, "nearest_neighbours_Å": {"Mg–F": 1.99, "Rb–F": 2.85}, "neighbours": {"Rb": "9 F (1 at 2.85, 4 at 2.87 and 4 at 2.88 Å)", "Mg": "6 F (2 at 1.99 and 4 at 2.03 Å) [MgF₆ octahedron]", "F1": "2 Mg at 2.03 Å (180° apart) and 4 Rb at 2.88 Å", "F2": "1 Mg at 1.99 Å and 5 Rb (1 at 2.85 and 4 at 2.87 Å)"}, "shortest_distances_of_other_pairs_Å": {"Rb–Mg": 3.52}, "lowest_mixture_of_other_formulas": [{"formula": "Rb3Mg2F7", "space_group": "I4/mmm", "share_of_atoms": 0.857, "formation_energy_eV_per_atom": -3.44, "structure_is_from": "Alexandria"}, {"formula": "RbF", "space_group": "Fm-3m", "share_of_atoms": 0.143, "formation_energy_eV_per_atom": -2.87, "structure_is_from": "the Materials Project"}], "energy_above_that_mixture_meV_per_atom": -9}, "structure": {"cell": {"a": 4.052, "c": 13.791}, "sites": [["Rb", "4e", 0, 0, 0.3513], ["Mg", "2a", 0, 0, 0], ["F", "4c", 0, 0.5, 0], ["F", "4e", 0, 0, 0.1446]], "relaxed_in": "r²SCAN", "before_relaxation": {"source": "a calculated one from the Materials Project", "space_group": "I4/mmm", "cell": {"a": 4.045, "c": 13.772}, "sites": [["Rb", "4e", 0, 0, 0.3508], ["Mg", "2a", 0, 0, 0], ["F", "4c", 0, 0.5, 0], ["F", "4e", 0, 0, 0.145]]}}, "notes_on_the_results": {"notes": ["Through its 6 F, Mg shares corners with 4 Mg (Mg–F–Mg 180°). That count leaves out Rb.", "Learned potentials relaxed some other structures of this formula and put them higher, and DFT didn't calculate them. The nearest are in space groups Pna2_1 and Pnma, and are estimated to lie about 115 and 120 meV per atom higher.", "The relaxed crystal is itself among the listed phases, one from the Materials Project, and the Materials Project or the COD lists a sample in its space group.", "No moments survive from a start with parallel spins.", "The band gap is indirect, from the zone-boundary point k = (0.5, 0.5, 0) to Γ. The least direct gap lies at Γ. Here k is in the reciprocal axes of the conventional cell."]}, "run_times": {"relaxation_and_ground_state": ["r²SCAN single point, 2 runs (7 atoms): 6 s (400 k-points) and 7 s (72 k-points, spin-polarised) on 4 vCPUs.", "r²SCAN relaxation (7 atoms, 72 k-points, 4 steps): 7 s on 4 vCPUs (AMD EPYC).", "r²SCAN single point with band energies, 2 runs (7 atoms, 72 k-points): 4 s (bands at 7 k-points) and 8 s (bands at 60 k-points) on 4 vCPUs.", "Together these used 2.1 vCPU-minutes."]}}